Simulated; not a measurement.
{"formula": "K2AgVSe4", "space_group": "Fddd", "property": "effective masses", "method": {"name": "r²SCAN+rVV10 without spin–orbit coupling or phonons, as the bare bands' conductivity masses, averaged over each edge's carriers at 300 K", "program": "The DFT code and BoltzTraP2 26.3.1"}, "notes": ["A carrier's mass is the harmonic mean over directions.", "The distance to the next band is the least at one k-point, among the states within 0.1 eV of the edge.", "Coordinates of k are in the reciprocal axes of the conventional cell.", "The remaining notes are on the crystal's structure and ground state.", "r²SCAN+rVV10 puts Cu's and Ag's filled d levels too high, so such a compound's gap is typically 0.6 to 1.1 eV too narrow, and can close."], "caution": "Some of these results are doubtful; see the notes after them.", "values": {"electron_mass_mₑ": 4.3, "electron_masses_by_direction_mₑ": {"along a": 3.0, "along b": 3.4, "along c": 14}, "electron_density_of_states_mass_mₑ": 5.7, "effective_density_of_conduction_states_at_300_K_per_cm3": 3.4e+20, "conduction_bottom_at": "Γ", "distance_to_the_next_conduction_band_eV": 0.0, "hole_mass_mₑ": 1.1, "hole_masses_by_direction_mₑ": {"along a": 0.66, "along b": 1.3, "along c": 2.2}, "hole_density_of_states_mass_mₑ": 1.8, "effective_density_of_valence_states_at_300_K_per_cm3": 6.1e+19, "valence_top_at": "near k = (0.49, 0, 0)", "distance_to_the_next_valence_band_eV": 0.07}, "structure": {"origin_choice": 2, "cell": {"a": 5.949, "b": 13.206, "c": 22.789}, "sites": [["K", "16g", 0.125, 0.125, 0.4416], ["Ag", "8a", 0.125, 0.125, 0.125], ["V", "8b", 0.125, 0.125, 0.625], ["Se", "32h", 0.0833, 0.2708, 0.935]], "relaxed_in": "r²SCAN+rVV10", "starting_structure": "a measured one from the Crystallography Open Database"}, "ground_state": {"method": "r²SCAN+rVV10", "program": "dft", "energy_above_hull_meV_per_atom": 0, "magnetic_order": "none"}, "notes_on_the_results": {"notes": ["HSE06 puts the conduction bottom at zone-boundary point k = (0, 0, 1), so the electrons' masses may differ from these."], "on_the_method": {"known_error": "We have no test on bands as narrow as its electrons', whose masses depend strongly on the functional, and whose real carriers often hop as small polarons, while in our tests the holes' masses of nine semiconductors were 13% off HSE06's."}}, "run_times": {"this_property": ["r²SCAN+rVV10 single point with band energies, 5 runs (16 atoms, 20 k-points): from 14 s (bands at 42 k-points) to 42 s (bands at 320 k-points) on 16 vCPUs (AMD EPYC), summing to 2.6 min.", "r²SCAN+rVV10 single point with band energies (16 atoms, 20 k-points, bands at 4 k-points): 16 s on 4 vCPUs (AMD EPYC).", "BoltzTraP2, band interpolation and Boltzmann transport (16 atoms, 10 bands, 493 irreducible k-points): 14 s on 4 vCPUs (Intel Xeon).", "Together these used 44 vCPU-minutes."]}}